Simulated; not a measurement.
{"formula": "AcAl3(BO3)4", "space_group": "R32", "property": "band gap", "method": {"name": "HSE06, without phonons or spin–orbit coupling, but for the values that name the coupling", "program": "dft"}, "notes": ["HSE06's band edges were sought on its k-mesh, at points where the ground state's bands lie at or near their edges, and where its own levels pointed to a narrower gap. So a place that symmetry doesn't fix is usually taken from those bands, and is only rough.", "The change that spin–orbit coupling makes to the gap is from HSE06 made self-consistent with it.", "Coordinates of k are in the reciprocal axes of the conventional cell."], "structure": {"cell": {"a": 9.413, "c": 7.45}, "sites": [["Al", "9d", 0.5568, 0, 0], ["Ac", "3a", 0, 0, 0], ["B", "3b", 0, 0, 0.5], ["B", "9e", 0.4385, 0, 0.5], ["O", "9e", 0.5877, 0, 0.5], ["O", "9e", 0.8515, 0, 0.5], ["O", "18f", 0.0351, 0.2251, 0.1988]], "relaxed_in": "r²SCAN", "starting_structure": "a calculated one from the Alexandria database"}, "values": {"band_gap_eV": 7.23, "gap_type": "indirect", "valence_top_at": "Γ", "conduction_bottom_at": "near k = (0, 0.02, 0.57)", "least_direct_gap_eV": 7.45, "least_direct_gap_at": "Γ", "band_gap_with_spin_orbit_eV": 7.19, "least_direct_gap_with_spin_orbit_eV": 7.4}, "ground_state": {"method": "r²SCAN", "program": "dft", "energy_above_hull_meV_per_atom": 23, "band_gap_eV": 6.13, "band_gap_with_spin_orbit_eV": 6.1, "magnetic_order": "none"}, "notes_on_the_results": {"on_the_method": {"known_error": "In our tests on 19 crystals other than halides to which it gave over 6 eV, HSE06 missed the measured gap, mostly an edge of absorption, by 0.65 eV on average, and was usually too narrow."}}, "run_times": {"this_property": ["HSE06 single point with band energies, 2 runs (20 atoms): 23 s (3×3×3 k-mesh, bands at 1 k-point) and 50 s (28 k-points, bands at 5 k-points) on 16 vCPUs (Intel Xeon).", "HSE06+SOC single point with band energies (20 atoms, 3×3×3 k-mesh, bands at 1 k-point): 4.5 min on 32 vCPUs (Intel Xeon).", "Together these used 2.8 vCPU-hours."]}}